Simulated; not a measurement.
{"formula": "K3CeP2S8", "space_group": "P2_1/c", "property": "Bader charges", "method": {"name": "r²SCAN+rVV10, with Bader's analysis of the density", "program": "our DFT code", "known_error": "In our tests on over 100 crystals, our DFT code's and VASP's mean charges of an element differed by 0.01 e in the median, and by about 0.3 e at most, in perchlorates, where our DFT code's match a calculation with all the electrons."}, "notes": ["Sites are numbered by element in the order of the structure's list, and are given only where an element's atoms differ by 0.05 e or more.", "A Bader charge is not an oxidation state: in a salt it's usually smaller, and in an alloy it also counts how the atoms share the space.", "Our own script averages the atoms' charges, and gives any maximum of the density on a bond between two like atoms of a non-metal or metalloid to those atoms.", "The remaining notes are on the crystal's structure and ground state.", "r²SCAN leaves the 4f electron of trivalent Ce at the Fermi level, which can make an insulator a metal. A partly filled 4f shell has several states in r²SCAN, and a calculation can end in one that is up to 0.1 eV per atom above the lowest.", "r²SCAN+rVV10 can choose the wrong magnetic order, or give one to a crystal that really has none."], "caution": "The crystal's structure or ground state is in some doubt; see the notes after the results.", "structure": {"cell": {"a": 9.058, "b": 16.939, "c": 9.397, "beta": 91.15}, "sites": [["K", "4e", 0.1151, 0.2102, 0.3684], ["K", "4e", 0.2293, 0.026, 0.9827], ["K", "4e", 0.3834, 0.7034, 0.6277], ["Ce", "4e", 0.2763, 0.5137, 0.0323], ["P", "4e", 0.0242, 0.6002, 0.775], ["P", "4e", 0.4906, 0.1051, 0.2508], ["S", "4e", 0.04, 0.02, 0.3146], ["S", "4e", 0.0648, 0.6282, 0.5719], ["S", "4e", 0.165, 0.6589, 0.9105], ["S", "4e", 0.1886, 0.1301, 0.6787], ["S", "4e", 0.2901, 0.622, 0.2805], ["S", "4e", 0.3665, 0.1749, 0.1253], ["S", "4e", 0.454, 0.5154, 0.7448], ["S", "4e", 0.4573, 0.1284, 0.463]], "relaxed_in": "r²SCAN+rVV10", "starting_structure": "a measured one from the Crystallography Open Database"}, "values": {"mean_charges_e": {"K": 0.85, "Ce": 1.9, "P": 1.66, "S": -0.97}, "charges_of_unlike_sites_e": {"S1": -0.97, "S2": -0.98, "S3": -0.96, "S4": -0.96, "S5": -0.95, "S6": -1.01, "S7": -0.97, "S8": -0.96}, "mean_basin_volumes_Å3": {"K": 21.8, "Ce": 19.9, "P": 9.8, "S": 31.8}}, "ground_state": {"method": "r²SCAN+rVV10", "program": "our DFT code", "energy_above_hull_meV_per_atom": 0, "magnetic_order": "ferromagnetic", "kind_of_order_is_decided_in_this_method": false}, "notes_on_the_results": {"notes": ["The remaining notes are on the crystal's structure and ground state.", "The magnetic order is undecided, since the lowest states are too close to rank with confidence.", "Beside the open 4f shell of trivalent Ce, the gap in r²SCAN+rVV10 usually opens at the 4f levels, and one of this size was typically a third of HSE06's in our tests."]}, "run_times": {"this_property": ["Our DFT code, r²SCAN+rVV10 single point with Bader charges, with its SCF unconverged (56 atoms, 36 k-points, spin-polarised): 17 min on 16 vCPUs (AMD EPYC).", "Our DFT code, r²SCAN+rVV10 single point with Bader charges (56 atoms, 36 k-points, spin-polarised): 12 min on 32 vCPUs (AMD EPYC).", "Together these used 11 vCPU-hours."]}}